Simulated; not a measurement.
{"formula": "NaSc(SeO3)2", "space_group": "Pnma", "property": "band gap", "method": {"name": "HSE06, without phonons or spin–orbit coupling, but for the values that name the coupling", "program": "dft", "known_error": "In our tests on crystals other than halides to which it gave 4 to 6 eV, HSE06 missed 14 measured band gaps by 0.4 eV on average, nearly always too narrow, and 28 edges of absorption by as much, either way."}, "notes": ["HSE06's band edges were sought on its k-mesh, at points where the ground state's bands lie at or near their edges, and where its own levels pointed to a narrower gap. So a place that symmetry doesn't fix is usually taken from those bands, and is only rough.", "Coordinates of k are in the reciprocal axes of the conventional cell."], "structure": {"cell": {"a": 12.793, "b": 5.497, "c": 8.149}, "sites": [["Na", "4c", 0.1073, 0.25, 0.0129], ["Sc", "4c", 0.4008, 0.25, 0.2008], ["Se", "4c", 0.2081, 0.25, 0.4952], ["Se", "4c", 0.4293, 0.25, 0.7826], ["O", "4c", 0.336, 0.25, 0.4383], ["O", "4c", 0.476, 0.25, 0.9766], ["O", "8d", 0.0037, 0.5131, 0.1974], ["O", "8d", 0.2102, 0.0079, 0.625]], "relaxed_in": "r²SCAN", "starting_structure": "a measured one from the Crystallography Open Database"}, "values": {"band_gap_eV": 5.37, "gap_type": "indirect", "valence_top_at": "Γ", "conduction_bottom_at": "near k = (0, 0, 0.33)", "least_direct_gap_eV": 5.44, "least_direct_gap_at": "Γ", "band_gap_with_spin_orbit_eV": 5.36}, "measured": ["Measured: optical gap 5.5 eV (298 K, UV-vis diffuse reflectance)."], "ground_state": {"method": "r²SCAN", "program": "dft", "energy_above_hull_meV_per_atom": 0, "band_gap_eV": 4.32, "magnetic_order": "none"}, "notes_on_the_results": {"notes": ["At their nearest, the two edges' k-points lie 0.26 Å⁻¹ apart.", "The gap with spin–orbit coupling is HSE06's, less the 0.01 eV that the coupling takes from the gap in r²SCAN on this structure."]}, "run_times": {"this_property": ["HSE06 single point with band energies (40 atoms, 18 k-points, bands at 6 k-points): 29 s on 32 vCPUs (AMD EPYC).", "r²SCAN+SOC single point with band energies (40 atoms, 24 k-points, with a search for the band edges over many further k-points): 37 s on 16 vCPUs (AMD EPYC).", "Together these used 25 vCPU-minutes.", "Of these, the runs added for a study of the band edges with spin–orbit coupling (methods run: r²SCAN+SOC) used 9.9 vCPU-minutes.", "A calculation may also rest on runs that weren't added for it."]}}